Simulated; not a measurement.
{"series": "Core levels after a step on bare Ru(0001): MCl₄ dissociates at its bond to Cl", "what_changes": "the central atom M", "about": "These values are gathered from the members' own records, and the series may have further members that aren't given here. A pair of members is compared in the methods that have both. The methods disagree on it if two put it in opposite orders, each by more than any stated margin, and it's otherwise too close to tell if one is within that margin. Signs are counted likewise. A percentage is null where the mean size is within the margin. Agreement between methods doesn't show that they're right.", "quantities": [{"quantity": "Cl 2p3/2 binding energy from the Fermi level, in eV", "methods_and_checks": ["Plane-wave PAW DFT in VASP 6.6.1, as the difference of total energies with and without a core hole, corrected on a surface for the hole's periodic images. Each functional takes the same structure, which r²SCAN+rVV10 in our DFT code relaxed, mostly from a learned potential's proposal. Each element's binding energies are tied to one measured line, so the functionals' agreement on their size shows little, and it's their changes between members that test them. The runs have a frozen core, and on our test molecules r²SCAN's 2p shifts of Al, Si, P and S were on average 6 to 7% larger than all-electron PySCF's, by up to 0.6 eV, and some metals' were off by as large a share or more. A small shift whose initial- and final-state parts nearly cancel can be off by a larger one. A member with unlike atoms of an element gives the sort that its note names. Unless the quantity names an element, that atom can be of another element from one member to the next, as the one that binds comes first. Outside metals each face has its own zero, its vacuum level, so a change of binding energy between faces includes that of their potentials, and spectra wouldn't show it as it stands. Members can differ in their site and coverage, and their own records have the known errors."], "members": [{"member": "Hf", "note": "2p3/2 of Cl, bonded to 3 Ru of the surface; its sort is unchecked against measurements", "r²SCAN": 198.85, "RPBE": 198.92, "PBEsol": 198.98}, {"member": "Si", "note": "2p3/2 of Cl, bonded to 3 Ru of the surface; its own record has a doubt; its sort is unchecked against measurements", "r²SCAN": 198.85, "RPBE": 198.92, "PBEsol": 198.98}, {"member": "Ti", "note": "2p3/2 of Cl, bonded to 3 Ru of the surface; its own record has a doubt; its sort is unchecked against measurements", "r²SCAN": 198.92, "RPBE": 198.98, "PBEsol": 199.04}], "agreement": {"margin": 0.1, "all methods": {"on_each_member's_sign": {"agree": 3, "disagree": 0}, "on_each_pair's_order": {"agree": 0, "disagree": 0, "too_close_to_tell": 3}}, "RPBE against r²SCAN": {"on_each_member's_sign": {"agree": 3, "disagree": 0}, "on_each_pair's_order": {"agree": 0, "disagree": 0, "too_close_to_tell": 3}, "mean_difference": 0.0667, "mean_absolute_difference_as_percent_of_the_mean_size": 0.0, "mean_absolute_difference_in_changes_between_members_as_percent_of_their_mean_size": null}, "PBEsol against r²SCAN": {"on_each_member's_sign": {"agree": 3, "disagree": 0}, "on_each_pair's_order": {"agree": 0, "disagree": 0, "too_close_to_tell": 3}, "mean_difference": 0.127, "mean_absolute_difference_as_percent_of_the_mean_size": 0.1, "mean_absolute_difference_in_changes_between_members_as_percent_of_their_mean_size": null}}}, {"quantity": "shift from the substrate's own line, of a surface atom that the species has changed, in eV", "methods_and_checks": ["Plane-wave PAW DFT in VASP 6.6.1, as the difference of total energies with and without a core hole, corrected on a surface for the hole's periodic images. Each functional takes the same structure, which r²SCAN+rVV10 in our DFT code relaxed, mostly from a learned potential's proposal. Each element's binding energies are tied to one measured line, so the functionals' agreement on their size shows little, and it's their changes between members that test them. The runs have a frozen core, and on our test molecules r²SCAN's 2p shifts of Al, Si, P and S were on average 6 to 7% larger than all-electron PySCF's, by up to 0.6 eV, and some metals' were off by as large a share or more. A small shift whose initial- and final-state parts nearly cancel can be off by a larger one. A member with unlike atoms of an element gives the sort that its note names. Unless the quantity names an element, that atom can be of another element from one member to the next, as the one that binds comes first. Outside metals each face has its own zero, its vacuum level, so a change of binding energy between faces includes that of their potentials, and spectra wouldn't show it as it stands. Members can differ in their site and coverage, and their own records have the known errors."], "members": [{"member": "Hf", "note": "3d5/2 of surface Ru bonded to 9 Ru, and to Cl of the species; its sort is unchecked against measurements", "r²SCAN": -0.26, "RPBE": -0.24, "PBEsol": -0.21}, {"member": "Si", "note": "3d5/2 of surface Ru bonded to 9 Ru, and to Si of the species; its own record has a doubt; its sort is unchecked against measurements", "r²SCAN": -0.31, "RPBE": -0.3, "PBEsol": -0.31}, {"member": "Ti", "note": "3d5/2 of surface Ru bonded to 9 Ru, and to Ti of the species; its own record has a doubt; its sort is unchecked against measurements", "r²SCAN": -0.4, "RPBE": -0.38, "PBEsol": -0.4}], "agreement": {"margin": 0.1, "all methods": {"on_each_member's_sign": {"agree": 3, "disagree": 0}, "on_each_pair's_order": {"agree": 1, "disagree": 0, "too_close_to_tell": 2}}, "RPBE against r²SCAN": {"on_each_member's_sign": {"agree": 3, "disagree": 0}, "on_each_pair's_order": {"agree": 1, "disagree": 0, "too_close_to_tell": 2}, "mean_difference": 0.0167, "mean_absolute_difference_as_percent_of_the_mean_size": 5.2, "mean_absolute_difference_in_changes_between_members_as_percent_of_their_mean_size": null}, "PBEsol against r²SCAN": {"on_each_member's_sign": {"agree": 3, "disagree": 0}, "on_each_pair's_order": {"agree": 1, "disagree": 0, "too_close_to_tell": 2}, "mean_difference": 0.0167, "mean_absolute_difference_as_percent_of_the_mean_size": 5.2, "mean_absolute_difference_in_changes_between_members_as_percent_of_their_mean_size": null}}}]}